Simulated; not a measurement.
{"formula": "Y2MgCo2", "space_group": "C2/c", "property": "magnetic ordering temperature, exchange couplings and magnons", "method": {"name": "r²SCAN linear response, with a classical Monte Carlo", "program": "The DFT code and UppASD 6.0.2"}, "notes": ["The spins are turned slightly, with all the electrons free to relax, and the energy is mapped on E = −Σ J e·e over pairs of unit vectors, so a positive J favours parallel spins.", "The Curie–Weiss temperature is much rougher than an ordering temperature, and can have the wrong sign where couplings compete.", "A coupling's neighbours are the number of such pairs that an atom of its first site has, on average.", "The remaining notes are on the crystal's structure and ground state.", "r²SCAN puts the magnetic metals Cr, Fe and Co too low in energy beside many of their compounds, so one that has been made can seem unstable, most of all where that element is among its competing phases.", "r²SCAN can give a metal moments that are too large, or that the real one lacks, and can choose the wrong order."], "caution": "Some of these results are doubtful; see the notes after them.", "structure": {"cell": {"a": 10.118, "b": 5.549, "c": 7.579, "beta": 104.2}, "sites": [["Y", "8f", 0.149, 0.1422, 0.1468], ["Mg", "4e", 0, 0.6212, 0.25], ["Co", "8f", 0.1553, 0.3405, 0.5071]], "relaxed_in": "r²SCAN", "starting_structure": "a calculated one from the Alexandria database"}, "values": {"neel_temperature_K": 404, "mean_field_temperature_K": 863, "curie_weiss_temperature_K": 355, "model_keeps_the_order": true, "magnon_bandwidth_meV": 649, "fastest_magnon_speed_km_per_s": 78, "slowest_magnon_speed_km_per_s": 48, "mean_spins_by_hirshfeld_partitioning_μB": {"Co": 1.19}, "chief_couplings": [{"pair": "Co–Co", "distance_Å": 2.19, "neighbours": 1, "spins": "parallel", "J_meV": 151.5}, {"pair": "Co–Co", "distance_Å": 3.59, "neighbours": 1, "spins": "parallel", "J_meV": 7.3}, {"pair": "Co–Co", "distance_Å": 4.18, "neighbours": 2, "spins": "opposed", "J_meV": -12.2}, {"pair": "Co–Co", "distance_Å": 4.37, "neighbours": 1, "spins": "opposed", "J_meV": -6.1}, {"pair": "Co–Co", "distance_Å": 4.63, "neighbours": 2, "spins": "opposed", "J_meV": -7.8}, {"pair": "Co–Co", "distance_Å": 4.9, "neighbours": 1, "spins": "parallel", "J_meV": -4.6}]}, "ground_state": {"method": "r²SCAN", "program": "dft", "energy_above_hull_meV_per_atom": 82, "magnetic_order": "antiferromagnetic"}, "notes_on_the_results": {"notes": ["In this calculation it is a metal. The moment on Y (0.24 μB) counts as induced, and not as a spin. Induced moments are by Hirshfeld's partitioning. The spins of Co are given the atoms' own moments, by Hirshfeld's partitioning, since the DFT code's figure for the moment that turns with each is much smaller, or of the other sign. The magnons depend on that choice, and are rough.", "All of one atom's couplings add up to: Co +223 meV. In such a sum each counts as positive where it favours this order. The model fades them out between 12 and 24 Å, and each sum is of the faded ones, though the chief couplings are given whole. In the model, parallel spins lie 66 meV per spin above this order, with the structure held.", "In the model this order is stable against every small turn, so no spiral, canting or other order lies lower.", "Moments this small change their size as they turn, which the model leaves out, so the temperatures may be wrong by a factor of two or more.", "The magnons are from linear spin-wave theory without anisotropy. The higher magnons would be broadened by the electrons' spin flips. The model holds these small moments at a fixed size, so its magnons may be far off.", "The response is on a k-mesh of 450 points, with a smearing of 0.1 eV.", "A metal's distant couplings converge slowly. In our test on 142 metals of up to 16 atoms, by the force theorem, a k-mesh 1.5 times as fine, with the couplings faded out by 36 Å, changed the mean-field temperature by a median 1%. It changed those stiffnesses and magnon speeds that we would give as values by a median 3%, and one in ten by over 14%, and it reversed the order's stability against small turns in 9 of the metals.", "The remaining notes are on the crystal's structure and ground state.", "Another structure of this formula, one built by analogy with a form of Y₂Co₂Cd, in space group Cmmm, lies 78 meV per atom below the crystal."]}, "run_times": {"this_property": ["r²SCAN single point (10 atoms, 72 k-points, spin-polarised, light settings): 39 s on 4 vCPUs (Intel Xeon).", "r²SCAN single point with exchange couplings (10 atoms, 450 k-points, spin-polarised): 8.0 min on 16 vCPUs (Intel Xeon).", "UppASD, classical Heisenberg Monte Carlo temperature scan with the model's ground state and spin waves (4 spins and 2,248 couplings per cell, supercells of some thousands of spins): 4.3 min on 4 vCPUs (AMD EPYC).", "Together these used 2.4 vCPU-hours."]}}